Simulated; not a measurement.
{"formula": "AgBi(CO3)2", "space_group": "C2/c", "property": "dielectric response", "method": {"name": "r²SCAN perturbation theory, at 0 K", "program": "dft", "known_error": "In our tests of r²SCAN on salts of Pb or Bi, without spin–orbit coupling, the static permittivity was typically 17% from the measured one and up to 68% (12 crystals), and no electronic permittivity under 10 was compared with a measurement."}, "notes": ["The indices and the reflectance, at normal incidence, hold well below the gap and above the vibrations, and the polarisability is by Clausius and Mossotti's relation. A single permittivity is a mean over directions, and the single index and the reflectance follow from the mean electronic permittivity. The principal indices are listed lowest first, and the birefringence is their spread.", "Tensors have x along a and y in the plane of a and b, and a Born tensor is that of the atom at its site's listed position, with a row for each direction of the field. An element's sites are numbered in the structure's order.", "The listed frequencies are harmonic, at Γ and transverse, with each degenerate set given once. Stability away from Γ wasn't calculated.", "The remaining notes are on the crystal's structure and ground state.", "r²SCAN puts Cu's and Ag's filled d levels too high, so such a compound's gap is typically 0.8 to 1.5 eV too narrow, and can close.", "With spin–orbit coupling a gap in r²SCAN is usually too narrow, so it needn't be nearer the real one than the gap without."], "structure": {"cell": {"a": 10.017, "b": 8.238, "c": 7.559, "beta": 122.5}, "sites": [["Ag", "4e", 0, 0.0605, 0.25], ["Bi", "4e", 0, 0.5843, 0.25], ["C", "8f", 0.2393, 0.3708, 0.289], ["O", "8f", 0.0929, 0.3746, 0.1272], ["O", "8f", 0.1514, 0.1951, 0.7188], ["O", "8f", 0.239, 0.0546, 0.5467]], "relaxed_in": "r²SCAN", "starting_structure": "a calculated one from the Alexandria database"}, "values": {"static_permittivity": 16.4, "electronic_permittivity": 3.62, "ionic_permittivity": 12.8, "refractive_index": 1.9, "principal_refractive_indices": [1.786, 1.904, 2.009], "birefringence": 0.224, "reflectance_below_the_gap": 0.097, "electronic_polarisability_Å3_per_formula_unit": 14.6, "static_permittivity_tensor": [[18.8, 0, -4.4], [0, 14.3, 0], [-4.4, 0, 16.1]], "electronic_permittivity_tensor": [[3.98, 0, 0.14], [0, 3.19, 0], [0.14, 0, 3.68]], "born_charges_e": [{"site": "Ag", "mean": 1.29, "tensor": [[1.14, 0, 0.24], [0, 1.19, 0], [0.34, 0, 1.55]]}, {"site": "Bi", "mean": 4.95, "tensor": [[5.45, 0, -0.2], [0, 4.74, 0], [-0.5, 0, 4.66]]}, {"site": "C", "mean": 2.34, "tensor": [[3.44, -1.13, 0.44], [-1.59, 1.07, 0.3], [0.52, 0.57, 2.51]]}, {"site": "O1", "mean": -1.92, "tensor": [[-1.9, 0.56, -0.54], [0.61, -1.2, 0.17], [-0.25, -0.14, -2.67]]}, {"site": "O2", "mean": -1.89, "tensor": [[-3.13, 1.32, 0.08], [1.52, -1.74, -0.06], [-0.01, 0, -0.81]]}, {"site": "O3", "mean": -1.65, "tensor": [[-1.7, 0.87, 0], [0.74, -1.1, -0.29], [-0.19, -0.34, -2.14]]}], "infrared_active_frequencies_cm-1": [23, 50, 79, 89, 99, 116, 129, 133, 165, 169, 186, 188, 233, 252, 280, 655, 659, 759, 768, 808, 812, 1077, 1078, 1313, 1339, 1513, 1545], "permittivity_that_each_adds": [0.86, 0.15, 3.01, 0.38, 0.81, 1.12, 0.25, 0.97, 1.92, 0.33, 1.69, 0.14, 0.07, 0.59, 0.0, 0.0, 0.01, 0.01, 0.0, 0.01, 0.01, 0.01, 0.0, 0.19, 0.0, 0.19, 0.07], "other_optical_frequencies_cm-1": [44, 48, 51, 66, 85, 96, 99, 116, 132, 134, 149, 159, 169, 182, 202, 216, 294, 302, 659, 665, 758, 760, 812, 815, 1082, 1086, 1336, 1342, 1506, 1532], "highest_polar_longitudinal_frequency_cm-1": 1626}, "ground_state": {"method": "r²SCAN", "program": "dft", "energy_above_hull_meV_per_atom": 34, "magnetic_order": "none"}, "notes_on_the_results": {"notes": ["Of the 12.8 that the ions add to the mean permittivity, 3.01 comes from the vibration at 79 cm⁻¹ (kinetic energy 77% O and 11% Bi), 1.92 from that at 165 cm⁻¹ (63% O and 28% Bi) and 1.69 from that at 186 cm⁻¹ (78% O and 10% C). The lowest vibration that adds 0.1 or more is at 23 cm⁻¹ (42% Ag, 34% O and 20% Bi), and adds 0.86. The polar vibrations' mean frequency, weighted by what each adds and taken over inverse squares, is 70 cm⁻¹.", "The lowest optical vibration's kinetic energy is 42% Ag, 34% O and 20% Bi, and the highest one's 73% C and 27% O.", "The structure's symmetry forbids piezoelectricity."]}, "run_times": {"this_property": ["r²SCAN DFPT Γ-point phonons, permittivity and Born charges with their ground state (20 atoms, 36 k-points, further k-points of its own for the field's response): 44 s on 16 vCPUs (AMD EPYC)."]}}